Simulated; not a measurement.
{"material": "amorphous H₃₈N₃₂Si₃₀ at 2.031 g/cm³", "family": "covalent amorphous films", "design": {"base": "Si", "second": "N", "second_percent": 32, "third": "H", "third_percent": 38, "fourth": null, "fourth_percent": 0, "packing": 81}, "nominal_atomic_percent": {"H": 38.0, "N": 32.0, "Si": 30.0}, "method": "One cell of this glass, which learned potentials quenched from the melt and DFT then relaxed. One cell's values scatter about the glass's. Springs hindered gas molecules from forming while it was hot, and where there is Si they also hinder any O from bonding to C or H. The density is an input. So fast a quench leaves far more dangling bonds than a real film has, and the composition may really crystallise or unmix. VASP then calculated the cells in r²SCAN+rVV10 at one k-point, without spin. A cell counts as relaxed if no force is over 0.15 eV/Å. A learned potential proposes how the ions follow a strain or a field, and directions in which it slides are pinned. That can leave one cell's modulus a fifth too high. The moduli are Voigt's averages, an upper bound. Neighbours are counted within 0.4 Å of the sum of their covalent radii but not across four-membered rings, and their means are over the atoms other than hydrogen. The mean bond length averages each kind of bond's median, and leaves out bonds to hydrogen. The formation energy is from the elements' crystals and molecules, whose runs had their own cutoff and k-meshes, with no correction. The electrons' responses are plain r²SCAN's. The spectrum is of independent electrons on a finer mesh, with the empty bands raised by HSE06's shift. The index is at 633 nm, from ε∞ in a finite field, with that spectrum's dispersion. A defect's absorption can pull a cell's index below √ε∞.", "check_against_measurements": {"summary": "Against measurements on deposited films, at their measured densities, this method's mean error, and its root-mean-square error in a change, were: Young's modulus 15% high and 31% (9 cases, and 4 with no value); index 31% high and 76% (10 cases, and 7 with no value); dielectric constant κ 4% low and 23% (13 cases, and 1 with no value). Over amorphous materials of all sorts, they were 1% high and 2% for 50 bond lengths, and 1% high and 13% for 53 coordination numbers. The index did no better than predicting no change. No formation energy or thermal conductivity was compared.", "properties": {"Young's modulus": {"bar": "missed, with an error in a change of 31%, against a bar of 22% and 143% for predicting no change", "least_change_taken_as_resolved": "37%"}, "dielectric constant κ": {"bar": "missed, with an error in a change of 23%, against a bar of 15% and 40% for predicting no change", "least_change_taken_as_resolved": "27%"}, "mean bond length": {"bar": "missed, with an error in a change of 2.7% among films, against a bar of 2% and 22% for predicting no change", "least_change_taken_as_resolved": "4%"}, "mean coordination number": {"bar": "missed, with an error in a change of 13% (15% among films), against a bar of 10% and 69% for predicting no change", "least_change_taken_as_resolved": "17%"}}, "failed": {"refractive index": "an error in a change of 76%, against a bar of 3.5% and 18% for predicting no change"}}, "atoms_in_the_cell": {"H": 52, "N": 44, "Si": 41}, "density_g_per_cm3": 2.031, "youngs_modulus_gpa": 80.951, "mean_coordination": 3.506, "mean_bond_length_angstrom": 1.742, "formation_energy_ev_per_atom": -0.649, "pressure_gpa": 0.095, "static_dielectric_constant": 5.304, "refractive_index": 1.825, "bulk_modulus_gpa": 47.959, "shear_modulus_gpa": 33.213, "electronic_dielectric_constant": 3.237, "hse06_gap_between_levels_at_gamma_ev": 3.697, "failures": [], "structure_from_the_learned_potential": {"cubic_cell_side_angstrom": 11.417, "positions_angstrom": {"H": [[2.909, 7.136, 10.011], [6.283, 11.268, 2.689], [0.893, 11.03, 2.085], [7.665, 2.008, 7.232], [8.548, 10.243, 9.695], [1.486, 7.267, 3.754], [2.153, 1.496, 5.935], [4.905, 0.311, 11.068], [11.114, 5.1, 6.258], [6.812, 7.451, 7.785], [4.375, 7.276, 3.936], [4.927, 4.942, 6.258], [5.794, 7.243, 9.867], [8.552, 3.006, 5.164], [6.912, 1.264, 4.892], [0.287, 1.62, 5.224], [0.516, 2.252, 1.424], [1.585, 9.667, 11.378], [11.411, 5.96, 8.502], [7.723, 10.081, 4.429], [7.304, 0.078, 8.603], [5.821, 9.6, 8.41], [8.677, 4.187, 7.435], [5.626, 2.256, 2.385], [6.842, 9.754, 11.064], [3.01, 3.262, 7.77], [8.983, 6.134, 6.757], [5.369, 2.711, 6.042], [6.255, 11.004, 6.49], [1.85, 0.686, 11.368], [3.421, 1.363, 2.042], [6.321, 4.864, 4.665], [3.985, 10.423, 4.086], [3.364, 8.363, 5.12], [6.258, 3.763, 8.155], [4.824, 0.943, 4.51], [8.613, 7.83, 9.328], [6.516, 7.105, 5.429], [2.514, 8.2, 7.911], [3.777, 6.638, 7.479], [2.396, 9.171, 2.276], [1.125, 3.219, 6.606], [8.264, 9.401, 7.522], [8.618, 5.085, 5.242], [2.187, 6.235, 5.452], [3.531, 9.508, 7.282], [7.191, 4.034, 2.712], [4.606, 9.601, 1.981], [3.714, 6.862, 1.085], [2.903, 5.394, 2.91], [1.178, 7.448, 0.654], [3.897, 3.658, 1.437]], "N": [[10.458, 6.641, 4.358], [9.078, 2.529, 9.502], [3.061, 1.609, 6.387], [9.225, 7.116, 6.84], [8.757, 0.653, 0.158], [8.505, 3.377, 0.555], [4.785, 0.63, 8.457], [4.973, 4.775, 10.28], [5.012, 6.743, 3.35], [3.491, 2.358, 10.208], [0.469, 9.224, 9.055], [1.98, 0.357, 8.759], [0.506, 3.259, 1.293], [9.527, 10.759, 2.632], [0.931, 4.063, 4.026], [0.212, 5.862, 1.959], [9.719, 4.265, 3.008], [2.026, 4.78, 10.708], [3.333, 10.324, 6.706], [0.122, 11.014, 6.835], [0.435, 8.169, 6.392], [3.715, 3.149, 4.004], [0.608, 7.326, 11.224], [3.249, 4.168, 8.181], [0.885, 6.437, 8.59], [7.843, 6.407, 3.231], [10.74, 0.205, 9.519], [8.188, 8.657, 1.581], [10.381, 2.089, 7.436], [1.44, 10.041, 4.482], [0.627, 2.526, 9.941], [9.378, 0.534, 5.213], [11.245, 8.62, 2.387], [10.656, 4.883, 10.787], [7.483, 5.088, 10.108], [9.093, 6.274, 0.632], [6.337, 6.564, 0.892], [10.357, 9.698, 0.067], [6.442, 2.274, 10.302], [2.435, 5.255, 5.642], [8.427, 1.807, 2.843], [5.254, 8.947, 1.556], [6.821, 11.179, 1.832], [10.134, 9.326, 5.069]], "Si": [[1.131, 9.761, 2.783], [2.004, 1.444, 10.113], [4.291, 2.09, 5.264], [2.633, 4.445, 3.979], [10.746, 0.996, 6.163], [1.064, 8.005, 7.951], [9.152, 5.579, 3.969], [6.088, 10.987, 7.956], [7.874, 6.975, 1.6], [0.262, 9.748, 5.7], [8.179, 7.981, 7.92], [4.194, 2.578, 2.394], [11.394, 4.243, 2.597], [1.683, 6.331, 10.088], [3.29, 0.39, 7.606], [3.077, 9.822, 5.073], [8.275, 1.692, 4.569], [6.32, 3.873, 9.624], [8.105, 2.099, 10.868], [3.443, 4.073, 9.905], [6.107, 6.058, 10.679], [9.797, 9.354, 1.686], [4.987, 7.269, 1.715], [3.697, 5.269, 6.979], [10.301, 7.727, 5.689], [8.804, 2.757, 7.782], [6.767, 9.626, 1.11], [9.538, 10.896, 10.534], [8.402, 0.425, 1.862], [9.14, 10.473, 4.334], [6.421, 6.266, 4.216], [0.154, 7.104, 3.143], [8.424, 3.393, 2.257], [0.82, 4.336, 5.737], [0.376, 9.079, 10.771], [10.784, 6.181, 0.502], [0.579, 3.815, 11.052], [8.881, 4.811, 11.092], [10.65, 1.873, 9.162], [0.498, 10.872, 8.513], [4.95, 1.367, 10.042]]}}, "structure_relaxed_by_dft": {"cubic_cell_side_angstrom": 11.417, "positions_angstrom": {"H": [[3.167, 6.917, 9.785], [6.341, 11.152, 2.62], [0.895, 11.206, 2.256], [7.588, 1.884, 7.166], [8.679, 10.168, 9.628], [1.57, 7.14, 3.862], [2.208, 1.505, 5.927], [4.783, 0.334, 11.17], [11.176, 5.132, 6.286], [6.863, 7.392, 7.918], [4.51, 7.731, 4.056], [4.935, 4.674, 6.26], [5.807, 7.242, 10.005], [8.411, 2.906, 5.075], [6.922, 1.045, 4.717], [0.285, 1.647, 5.187], [0.425, 2.347, 1.322], [1.737, 10.002, 11.336], [11.343, 6.166, 8.809], [7.768, 9.986, 4.425], [7.287, 0.024, 8.717], [5.767, 9.598, 8.411], [8.52, 4.114, 7.349], [5.527, 2.275, 2.191], [6.806, 9.852, 10.903], [2.886, 3.282, 7.818], [8.96, 6.131, 6.682], [5.489, 2.579, 5.945], [6.249, 11.076, 6.56], [1.666, 0.807, 11.363], [3.321, 1.291, 2.068], [6.036, 4.826, 4.429], [4.144, 10.309, 4.303], [3.362, 8.312, 5.367], [6.247, 3.712, 8.198], [4.795, 0.899, 4.372], [8.762, 7.794, 9.352], [6.385, 6.87, 5.636], [2.606, 8.051, 7.819], [3.997, 6.564, 7.429], [2.584, 9.492, 2.328], [1.172, 3.207, 6.53], [8.258, 9.368, 7.565], [8.64, 5.04, 5.272], [2.294, 6.242, 5.456], [3.457, 9.539, 7.494], [7.226, 3.926, 2.659], [4.448, 9.679, 1.43], [3.506, 6.939, 1.292], [3.044, 5.431, 2.923], [1.446, 7.536, 0.721], [3.639, 3.622, 1.448]], "N": [[10.464, 6.651, 4.347], [8.981, 2.475, 9.422], [3.133, 1.594, 6.354], [9.199, 7.111, 6.801], [8.778, 0.557, 0.079], [8.59, 3.251, 0.51], [4.767, 0.649, 8.542], [4.926, 4.76, 10.289], [5.016, 7.079, 3.464], [3.425, 2.393, 10.252], [0.684, 9.323, 9.023], [1.942, 0.535, 8.732], [0.427, 3.359, 1.239], [9.517, 10.496, 2.501], [0.97, 4.14, 3.987], [0.149, 5.938, 1.959], [9.718, 4.221, 3.063], [2.001, 4.839, 10.733], [3.3, 10.329, 6.871], [0.113, 11.042, 6.811], [0.439, 8.181, 6.432], [3.71, 3.117, 3.981], [1.027, 7.535, 11.208], [3.192, 4.174, 8.208], [0.879, 6.505, 8.679], [7.766, 6.448, 3.37], [10.772, 0.265, 9.466], [8.061, 8.539, 1.364], [10.297, 2.085, 7.358], [1.55, 10.077, 4.583], [0.511, 2.685, 9.914], [9.419, 0.461, 5.093], [0.08, 8.701, 2.48], [10.562, 5.148, 10.832], [7.415, 5.05, 10.212], [8.833, 5.961, 0.936], [6.117, 6.439, 1.045], [10.541, 9.721, 11.405], [6.393, 2.248, 10.362], [2.504, 5.248, 5.642], [8.524, 1.689, 2.749], [5.166, 8.97, 1.328], [6.842, 11.123, 1.735], [10.196, 9.301, 5.052]], "Si": [[1.251, 9.906, 2.859], [1.881, 1.574, 10.121], [4.337, 2.041, 5.197], [2.679, 4.468, 3.952], [10.724, 0.989, 6.096], [1.14, 8.016, 7.96], [9.134, 5.582, 3.984], [6.059, 11.002, 8.029], [7.683, 6.9, 1.687], [0.295, 9.749, 5.712], [8.235, 7.941, 7.97], [4.082, 2.535, 2.347], [11.374, 4.336, 2.568], [1.81, 6.426, 10.127], [3.294, 0.451, 7.656], [3.131, 9.783, 5.239], [8.274, 1.571, 4.453], [6.287, 3.851, 9.673], [8.097, 2.016, 10.842], [3.379, 4.103, 9.941], [6.04, 6.014, 10.793], [9.929, 8.961, 1.472], [4.846, 7.358, 1.772], [3.76, 5.184, 6.982], [10.326, 7.715, 5.69], [8.698, 2.691, 7.709], [6.735, 9.594, 0.945], [9.647, 10.849, 10.487], [8.474, 0.264, 1.782], [9.193, 10.357, 4.205], [6.307, 6.278, 4.275], [0.251, 7.14, 3.166], [8.496, 3.314, 2.215], [0.863, 4.367, 5.704], [0.637, 9.187, 10.771], [10.464, 6.554, 0.696], [0.461, 4.027, 11.034], [8.85, 4.78, 11.167], [10.599, 1.927, 9.105], [0.538, 10.945, 8.472], [4.878, 1.38, 10.133]]}}, "run_times": ["melt and quenches on learned NEPs in LAMMPS, and an anneal on PET-MAD-S 1.6, 6 runs (134 to 137 atoms): 7,735 to 9,800 s each on 4 vCPUs (AMD EPYC).", "r²SCAN+rVV10 relaxation in VASP, 6 runs (134 to 137 atoms): 1,098 to 2,842 s each on 16 vCPUs (AMD EPYC).", "r²SCAN response to a field in VASP, 4 runs (135 to 137 atoms): 641 to 1,452 s each on 16 vCPUs (AMD EPYC, Intel Xeon).", "r²SCAN+rVV10 force constants in VASP, 4 runs (135 to 137 atoms): 590 to 1,271 s each on 16 vCPUs (AMD EPYC, Intel Xeon).", "r²SCAN+rVV10 elastic constants in VASP, 6 runs (134 to 137 atoms): 791 to 1,613 s each on 16 vCPUs (AMD EPYC, Intel Xeon).", "HSE06 levels in VASP, 4 runs (135 to 137 atoms): 125 to 250 s each on 16 vCPUs (AMD EPYC, Intel Xeon).", "r²SCAN optical spectrum in VASP, 4 runs (135 to 137 atoms): 370 to 720 s each on 16 vCPUs (AMD EPYC, Intel Xeon)."]}